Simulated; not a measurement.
{"formula": "Rb2RhF6", "space_group": "P-3m1", "property": "lattice thermal conductivity", "of": {"temperature_K": 600}, "method": {"name": "the phonons' Boltzmann equation with three-phonon, four-phonon and isotope scattering but none by spins, and wave-like tunnelling between branches, on forces from r²SCAN", "program": "The DFT code, phono3py 4.13 and FourPhonon 1.3, with our own scripts for the force constants", "known_error": "Our test against measurement left out runs that failed such a check."}, "notes": ["The crystal is taken as perfectly ordered, and any mixing of its elements on one kind of site, as in a solid solution, would usually lower the conductivity, and greatly if their masses differ widely.", "The forces are those of the antiferromagnetic state that was calculated, at 0 K. Heat that the spins carry is left out, and so is their scattering of phonons. That scattering would lower the lattice's part, above all where the spins are disordered. In our test at 300 K, MnF₂, MnO and MnTe, and NiO and Fe₂O₃ with a U, came out at 0.7 to 1.4 times their measured conductivities, but Cr₂O₃ at 3.4 times.", "Wavevectors q are in the reciprocal axes of the conventional cell.", "The remaining notes are on the crystal's structure and ground state.", "r²SCAN can choose the wrong magnetic order, or give one to a crystal that really has none."], "caution": "Some of these results are doubtful; see the notes after them.", "values": {"conductivity_W_per_m_K": null}, "structure": {"cell": {"a": 5.913, "c": 4.778}, "sites": [["Rb", "2d", "1/3", "2/3", 0.2899], ["Rh", "1a", 0, 0, 0], ["F", "6i", 0.1562, 0.8438, 0.7771]], "relaxed_in": "r²SCAN", "starting_structure": "a calculated one from the Materials Project"}, "ground_state": {"method": "r²SCAN", "program": "dft", "energy_above_hull_meV_per_atom": 0, "magnetic_order": "antiferromagnetic"}, "notes_on_the_results": {"notes": ["The conductivity isn't settled, since the fitted force constants miss the harmonic forces by 5.9%, where the limit is 5%. That is a failure of the fit, which in a magnet or a metal can come of the electrons changing their state as the atoms move.", "The fitted force constants miss the cubic forces by 35.1%, where the limit is 25%. That is a failure of the fit, which in a magnet or a metal can come of the electrons changing their state as the atoms move. Its phonons' widths are on average 15.8% of their frequencies, counting none as over 100%, where we trust this perturbation theory only up to 8%. Without four-phonon scattering, whose calculated rates are unsure once they are so high, the mean width would be 3.9%. The solution itself came to 0.65 W/(m K), as a mean over directions. That and the figures below may be far off, and count as no values. In our tests, crystals that were too anharmonic mostly came out at 0.4 to 0.9 times their measured conductivities, but CuI at 4 times. The force constants were fitted to the forces in 52 randomly displaced supercells, with Born charges found by perturbation theory with PBEsol+U, on the crystal as relaxed in that, with a U of 3.5 eV on Rh.", "By direction, the solution came to 0.69 W/(m K) in the plane of a and b, and 0.56 along c.", "The heat capacity is 2.48 MJ/(m³ K). In displacements as large as classical thermal motion's, the cubic forces are 29% of the harmonic ones. The strongest bonds set that figure, which says little of a loosely held atom. Over all the modes, most of which carry little heat, the phonons' widths are on average 15.8% of their frequencies, and would be 3.9% without four-phonon scattering. Four-phonon collisions make 35% of the scattering of those that carry the heat.", "Half of the heat is carried by phonons below 46 cm⁻¹, and nine tenths below 228, in a spectrum that reaches 617 and whose widest gap runs from 431 to 536. Half is carried by free paths of over 2.8 nm, in modes that hold 1.5% of the heat capacity. Half is carried by phonons that are faster than 1.7 km/s, and half by those that live longer than 1.6 ps. These medians follow whichever modes still carry the heat, so more scattering can raise them.", "By frequency, in steps of 50 cm⁻¹ from zero, the shares of the heat are 58, 27, 3, 0, 4, 1, 0 and 2%, with 5% above 400. By branch, counted from the lowest at each wavevector, the first 6 carry 20, 27, 31, 1, 2 and 2%, and the other 21 together 18%.", "These are the 8 modes with the largest shares of the heat on this mesh of 1,053 wavevectors, each with its number of equivalent wavevectors, its frequency, speed and lifetime, and their joint share: branch 3 at q = (1/9, 0, 0), ×6, 25 cm⁻¹, 3.4 km/s, 4.8 ps, 5.0%; branch 3 at q = (1/9, 1/9, 1/13), ×12, 45 cm⁻¹, 3.1 km/s, 2.3 ps, 2.6%; branch 3 at q = (0, 0, 1/13), ×2, 16 cm⁻¹, 3.0 km/s, 11 ps, 2.2%; branch 3 at q = (1/9, 1/9, 0), ×6, 43 cm⁻¹, 3.3 km/s, 3.4 ps, 2.2%; branch 3 at q = (0, 1/9, 1/13), ×6, 30 cm⁻¹, 3.3 km/s, 2.8 ps, 2.1%; branch 2 at q = (1/9, 0, 0), ×6, 13 cm⁻¹, 1.9 km/s, 7.0 ps, 2.1%; branch 3 at q = (1/9, 0, 1/13), ×6, 28 cm⁻¹, 3.1 km/s, 2.8 ps, 1.9%; branch 1 at q = (1/9, 0, 0), ×6, 13 cm⁻¹, 1.8 km/s, 6.3 ps, 1.8%. The modes nearest Γ also stand for the longer waves that the mesh misses, so their shares, and those of the lowest frequencies, depend on the mesh. The four-phonon rates are sampled at random, so the lifetime and share of a mode that is scattered mostly that way can be far off.", "It would be 76% higher without four-phonon scattering, the same with one isotope of each element, and the same by relaxation times, which treat every collision as resisting the flow. The rise without four-phonon scattering is more than those collisions' share suggests, partly since it rests on modes with little other scattering, which are sampled coarsely. Tunnelling between modes gives 44% of it, or 0.28 W/(m K), which is left out of the shares of the heat above. Our own correction for the longest sound waves, which phono3py's mesh samples poorly, gives 5% of the conductivity. In grains of 100 nm, whose walls scatter every phonon, it is 0.63 W/(m K), or 97% as much. That includes 0.28 W/(m K) of tunnelling, which was calculated again with the walls' scattering added to the modes' widths. Of the heat in those grains, tunnelling aside, half is carried below 48 cm⁻¹ and nine tenths below 238, and the lowest three branches carry 76%. With tunnelling, the conductivity within such a grain is 0.67 W/(m K) along a, 0.67 along b and 0.55 along c. Tunnelling isn't calculated again for the mean values without four-phonon scattering and with one isotope of each element, but is held at 0.28 W/(m K).", "By the fitted force constants, the lowest optical mode at Γ is 73 cm⁻¹, moving the atoms mostly along c, with 100% of its kinetic energy on Rb; and the lowest mode of the waves that double the cell, at M, is 45 cm⁻¹, moving the atoms mostly along c, with 44% of its kinetic energy on F, 42% on Rh and 14% on Rb. A mode can be low because its atoms are heavy, so these shares needn't show which atom is held most loosely.", "At 600 K its phonons are strongly damped. Heat then also shifts their frequencies, which is left out, and can change the value by a third or more.", "A separate calculation of its harmonic spectrum, by frozen waves, found no imaginary mode at its own wavevectors.", "The remaining notes are on the crystal's structure and ground state.", "Learned potentials relaxed some other structures of this formula and put them higher, and DFT didn't calculate them, so one may still be lower.", "Without a U, the gap in r²SCAN of a compound with moments on an open d shell can be several times too narrow.", "The ground state leaves out spin–orbit coupling, which is strong on Rh, and can change or remove the moments, and with them the order and any gap."]}, "run_times": {"this_property": ["Drawing of randomly displaced supercells: 2 s on 4 vCPUs (Intel Xeon).", "r²SCAN single point, 56 runs (spin-polarised): from 1.7 min (54 atoms, 3×3×3 k-mesh) to 12 min (90 atoms, 48 k-points) on 16 vCPUs (AMD EPYC), summing to 3.8 h.", "PBEsol+U single point, 5 runs (18 atoms, spin-polarised): from 6 s (36 k-points, light settings) to 19 s (196 k-points) on 4 vCPUs (AMD EPYC), summing to 53 s.", "PBEsol+U search for the lowest filling of the orbitals, 2 runs (18 atoms, 9 k-points, spin-polarised, light settings): 3 to 23 s each on 4 vCPUs (AMD EPYC).", "PBEsol+U relaxation (18 atoms, 36 k-points, spin-polarised, 6 steps): 14 s on 4 vCPUs (AMD EPYC).", "PBEsol+U single point with band energies, 2 runs (18 atoms, 196 k-points, spin-polarised): 8 s (bands at 9 k-points) and 13 s (bands at 47 k-points) on 16 vCPUs (AMD EPYC).", "PBEsol+U DFPT permittivity and Born charges with their ground state (18 atoms, 108 k-points, further k-points of its own for the field's response, spin-polarised): 33 s on 16 vCPUs (AMD EPYC).", "phono3py and FourPhonon, phonon Boltzmann transport with three-phonon scattering and randomly sampled four-phonon processes, after a fit of force constants to given forces (9 atoms, 1,053 three-phonon q-points): 3.9 min on 16 vCPUs (AMD EPYC).", "Together these used 62 vCPU-hours."]}}